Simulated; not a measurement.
{"material": "amorphous Sn₄₀Zn₂₉Al₁₈Ga₁₃ oxide", "nominal_atomic_percent": {"Al": 7.05, "Ga": 5.09, "O": 60.86, "Sn": 15.66, "Zn": 11.35}, "how_its_cells_were_made": "The learned potential PET-MAD-S 1.6 cooled 6 melts of about 99 atoms (starting temperature 3200 to 4200 K) at 70 to 91 K/ps, with its pressure corrected to DFT's, to 45% of their starting temperature, and then to 300 K in a few ps. VASP, in r²SCAN+rVV10 without spin, then relaxed each glass's atoms and volume at 0 K. Springs kept the hot anions from pairing. So fast a quench leaves more disorder than a real glass has, and the composition may really crystallise or unmix.", "cell": "Number 4 of 6. One cell's values scatter about the glass's.", "atoms_in_the_cell": {"Al": 7, "Ga": 5, "O": 59, "Sn": 15, "Zn": 11}, "structure": {"method": "A learned potential's quench, last relaxed in r²SCAN+rVV10 by our DFT code.", "cubic_cell_side_angstrom": 10.476, "positions_angstrom": {"Al": [[7.27, 2.3, 2.06], [1.37, 7.89, 1.52], [9.83, 6.82, 9.67], [10.21, 3.14, 1.71], [4.25, 3.91, 3.87], [8.97, 6.49, 5.32], [6.28, 7.25, 6.33]], "Ga": [[0.43, 8.68, 4.35], [3.61, 1.37, 10.12], [9.68, 4.14, 7.49], [3.89, 4.5, 6.59], [1.92, 4.93, 1.73]], "O": [[0.44, 4.51, 2.89], [1.03, 3.61, 0.56], [0.3, 1.75, 2.73], [9.0, 4.51, 1.24], [4.86, 7.83, 9.49], [10.46, 6.93, 0.85], [3.39, 2.75, 7.04], [4.42, 7.45, 4.46], [2.67, 5.41, 7.75], [7.51, 5.85, 6.26], [8.26, 0.18, 5.87], [0.25, 10.44, 4.79], [0.24, 0.1, 7.61], [4.97, 6.04, 6.9], [9.87, 7.22, 3.9], [2.22, 8.68, 0.22], [7.53, 7.06, 1.9], [3.26, 0.87, 1.35], [8.6, 3.2, 8.89], [2.99, 4.72, 4.9], [5.73, 5.0, 3.71], [5.49, 0.17, 4.6], [10.33, 5.34, 6.1], [5.1, 6.38, 1.35], [0.08, 5.48, 8.78], [2.78, 5.55, 0.04], [8.18, 6.24, 9.75], [8.0, 0.31, 8.54], [4.85, 0.04, 9.83], [6.37, 3.55, 1.1], [0.67, 9.07, 2.53], [6.15, 1.01, 1.81], [0.72, 3.1, 8.04], [1.98, 8.12, 8.06], [9.94, 8.39, 8.94], [8.48, 3.21, 6.3], [1.81, 7.85, 5.31], [3.64, 3.19, 9.8], [2.14, 6.63, 2.43], [7.71, 2.56, 3.74], [5.92, 5.19, 9.62], [5.3, 8.95, 2.11], [5.82, 1.02, 7.37], [7.0, 7.79, 4.71], [2.94, 9.96, 3.59], [1.07, 2.41, 5.35], [3.75, 2.11, 3.96], [5.36, 3.41, 5.55], [3.55, 4.11, 2.23], [2.36, 0.76, 8.9], [8.37, 10.2, 2.92], [7.09, 8.96, 10.24], [2.87, 0.38, 6.01], [8.75, 2.1, 1.1], [7.21, 8.37, 7.5], [9.68, 7.93, 6.21], [10.47, 0.24, 0.01], [4.79, 8.63, 6.94], [8.52, 5.26, 4.02]], "Sn": [[6.07, 9.76, 8.48], [1.79, 4.31, 9.27], [6.49, 7.09, 0.01], [9.3, 6.11, 2.38], [4.56, 0.35, 2.78], [5.82, 7.05, 3.15], [9.02, 9.43, 7.33], [1.14, 9.63, 9.26], [1.75, 1.05, 3.98], [1.64, 1.55, 7.13], [4.59, 1.49, 5.89], [4.58, 4.55, 0.55], [7.69, 4.29, 10.21], [7.21, 4.15, 4.98], [3.73, 7.21, 8.0]], "Zn": [[2.76, 6.57, 4.22], [3.53, 9.03, 5.32], [0.86, 6.98, 6.89], [0.88, 4.26, 4.8], [9.12, 1.35, 9.76], [10.03, 0.01, 1.85], [9.13, 1.14, 4.31], [7.15, 9.78, 1.49], [4.09, 9.04, 0.49], [7.22, 9.71, 4.5], [7.65, 1.68, 7.1]]}}, "density": {"method": "The volume that VASP's r²SCAN+rVV10 gave after the learned potential's quench.", "known_error": "It was 4% from the measured density (root mean square) in 45 oxide glasses and dense films.", "g_per_cm3": 5.75}, "thermal_conductivity": {"method": "Calculated by the harmonic theory of Allen and Feldman, in r²SCAN+rVV10 without spin, by our plane-wave PAW DFT code. That relaxed the cell's atoms again at its volume, to 0.003 eV/Å, and found its force constants by perturbation theory, at 500 eV and Γ. They were interpolated to 4×4×4 wavevectors, with the long-ranged forces of the Born charges. A mode's diffusivity sums its couplings to the others by the heat flux, and we gave that sum's delta function a Gaussian's standard deviation of 1.2 meV, which is four spacings of the lower half of the modes. The modes have Bose–Einstein statistics, and the structure is frozen at every temperature. Anharmonicity, the long free paths of sound waves, any electrons' heat and a film's interfaces are left out.", "known_error": "It usually reads low, and it failed its check on films. For about 55 bulk oxide glasses at room temperature, it gave a median 0.8 of the measured value, and 0.65 to 1.1 for eight in ten. About a quarter of those were measured as diffusivities, which we multiplied by our own heat capacities. For 19 oxide and nitride films the median was 0.8 too, but that range was 0.5 to 1.6, and it predicted the changes between one laboratory's films no better than assuming none. In–Zn and In–Ga–Zn oxides read 0.45 to 0.75, and no oxide of Hf or Zr could be checked. Other temperatures are nearly unchecked, and the cold values can be much lower still, as Si₃N₄'s was at 100 K.", "at_300_k_w_per_m_k": 0.836, "along_x_y_and_z_at_300_k_w_per_m_k": [0.838, 0.818, 0.852], "by_temperature_w_per_m_k": {"100 K": 0.445, "150 K": 0.6, "200 K": 0.708, "250 K": 0.783, "300 K": 0.836, "400 K": 0.902, "500 K": 0.938, "600 K": 0.96}}, "dielectric_response": {"method": "Perturbation theory in r²SCAN+rVV10 by our DFT code, on a shifted 2×2×2 mesh, with the ions' part from the harmonic modes at Γ. One soft mode can dominate that part in a cell.", "known_error": "These weren't themselves checked against measurements. In 356 oxide cells both constants were a median 2% above those of a method in VASP, whose static constant erred by about 25% against measured oxides. That one was 1.6 to 1.8 times too high for five of nine films with much La or Zr, and only 0.4 to 0.6 of the four highest measured constants, those of Nb₂O₅, SrTa₂O₆, LaLuO₃ and a bismuth borate.", "electronic_dielectric_constant": 3.85, "static_dielectric_constant": 13.1, "mean_born_charges_e": {"Al": 2.91, "Ga": 3.02, "O": -2.02, "Sn": 3.99, "Zn": 2.17}}, "run_times": ["r²SCAN+rVV10 relaxation, perturbation theory with a field and Allen–Feldman sums in our DFT code (97 atoms): 535 s on 16 vCPUs (AMD EPYC)."]}